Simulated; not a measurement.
{"formula": "C30H35N3O4", "space_group": "P1", "property": "orbital make-up of the electronic states", "method": {"name": "r²SCAN+rVV10, with Löwdin's projections of the states", "program": "our DFT code", "known_error": "In our tests on 61 crystals, our DFT code and VASP agreed within 0.05 eV on a centre and 1 point on a share nine times in ten, but another choice of orbitals often changes a share by 10 to 60% of itself, and typically moves a centre by 0.1 eV, or by 0.3 for an early metal's d and 0.7 for a metal's p."}, "notes": ["Our DFT code projects the states on free atoms' orbitals, made orthogonal by Löwdin's method, and our own script averages over energy, so counts and shares are approximate.", "A shell's centre is the mean energy of the middle 80% of its filled states, over all its element's atoms, and its marks are the means around their 10% and 90% points. Its count includes its share of the bonds, so a formally empty shell has one too.", "Energies are from the valence-band top, and states are counted down to −12 eV. A shell may have gaps between its marks, so its centre is a mean and needn't be a level. Weight in a distant band can pull a mark far out, and the centre too.", "The shares of the highest filled and the lowest empty state are means over any states that are degenerate with them. Those within 0.3 eV can differ, since a flatter band nearby can outweigh that state.", "The rest of the states lies in shells that aren't named, such as most elements' outer s, or in no orbital, as between the atoms.", "The remaining notes are on the crystal's structure and ground state.", "In a crystal of molecules, the gap in r²SCAN+rVV10 was typically 35 to 45% narrower than by G₀W₀ in our tests."], "caution": "Some of these results are doubtful; see the notes after them.", "values": {"filled_shells": {"C 2p": {"electrons_per_atom": 2.8, "centre_eV": -5.24, "lower_mark_eV": -9.5, "upper_mark_eV": -1.5}, "H 1s": {"electrons_per_atom": 0.7, "centre_eV": -5.79, "lower_mark_eV": -9.9, "upper_mark_eV": -2.8}, "O 2p": {"electrons_per_atom": 4.5, "centre_eV": -4.44, "lower_mark_eV": -8.3, "upper_mark_eV": -1.2}, "N 2p": {"electrons_per_atom": 3.5, "centre_eV": -4.88, "lower_mark_eV": -10.2, "upper_mark_eV": -1.0}}, "shares_within_0.3_eV_of_the_valence_band_top_percent": {"C 2p": 68, "O 2p": 24, "H 1s": 4, "N 2p": 2, "the rest": 2}, "shares_within_0.3_eV_of_the_conduction_band_bottom_percent": {"C 2p": 79, "N 2p": 6, "H 1s": 6, "O 2p": 2, "the rest": 8}, "shares_of_the_highest_filled_state_percent": {"C 2p": 63, "O 2p": 29, "H 1s": 4, "N 2p": 2, "the rest": 2}, "shares_of_the_lowest_empty_state_percent": {"C 2p": 78, "N 2p": 6, "H 1s": 6, "O 2p": 2, "the rest": 9}}, "structure": {"cell": {"a": 7.16, "b": 9.387, "c": 9.357, "alpha": 103.71, "beta": 93.49, "gamma": 94.05}, "sites": [["C", "1a", 0, 0, 0], ["C", "1a", 0.003, 0.1302, 0.9297], ["C", "1a", 0.0949, 0.4909, 0.6982], ["C", "1a", 0.1347, 0.4552, 0.9485], ["C", "1a", 0.1551, 0.3647, 0.1861], ["C", "1a", 0.1756, 0.6198, 0.0333], ["C", "1a", 0.2225, 0.3477, 0.0317], ["C", "1a", 0.2784, 0.3019, 0.2852], ["C", "1a", 0.3663, 0.6565, 0.1175], ["C", "1a", 0.4001, 0.4476, 0.7942], ["C", "1a", 0.3952, 0.8587, 0.7145], ["C", "1a", 0.4344, 0.384, 0.0406], ["C", "1a", 0.441, 0.795, 0.201], ["C", "1a", 0.4598, 0.2795, 0.269], ["C", "1a", 0.4606, 0.7516, 0.6039], ["C", "1a", 0.4764, 0.5423, 0.1199], ["C", "1a", 0.5021, 0.3576, 0.8843], ["C", "1a", 0.5062, 0.9178, 0.8458], ["C", "1a", 0.5558, 0.3127, 0.1403], ["C", "1a", 0.5727, 0.2238, 0.3751], ["C", "1a", 0.6185, 0.8132, 0.2774], ["C", "1a", 0.6411, 0.1289, 0.5583], ["C", "1a", 0.638, 0.7043, 0.6249], ["C", "1a", 0.6467, 0.5569, 0.2007], ["C", "1a", 0.6849, 0.8721, 0.8678], ["C", "1a", 0.7274, 0.6948, 0.2774], ["C", "1a", 0.7488, 0.7649, 0.7552], ["C", "1a", 0.7657, 0.2265, 0.3924], ["C", "1a", 0.8036, 0.9303, 0.0109], ["C", "1a", 0.9864, 0.8439, 0.4199], ["H", "1a", -0.0181, 0.4302, 0.9368], ["H", "1a", 0.0114, 0.3143, 0.176], ["H", "1a", 0.086, 0.9184, 0.9383], ["H", "1a", 0.0706, 0.0375, 0.1114], ["H", "1a", 0.0666, 0.6483, 0.1099], ["H", "1a", 0.1303, 0.8295, 0.4539], ["H", "1a", 0.129, 0.4441, 0.5853], ["H", "1a", 0.132, 0.6103, 0.7215], ["H", "1a", 0.1422, 0.4809, 0.238], ["H", "1a", 0.1764, 0.2274, 0.6918], ["H", "1a", 0.1595, 0.6883, 0.9543], ["H", "1a", 0.2173, 0.2755, 0.3804], ["H", "1a", 0.2732, 0.1421, 0.5538], ["H", "1a", 0.2593, 0.8997, 0.6988], ["H", "1a", 0.3629, 0.8912, 0.2079], ["H", "1a", 0.3758, 0.7048, 0.5011], ["H", "1a", 0.433, 0.4152, 0.6788], ["H", "1a", 0.4462, 0.5656, 0.8342], ["H", "1a", 0.4518, 1, 0.9317], ["H", "1a", 0.4769, 0.2404, 0.8308], ["H", "1a", 0.618, 0.2161, 0.079], ["H", "1a", 0.631, 0.0747, 0.6477], ["H", "1a", 0.6534, 0.3886, 0.892], ["H", "1a", 0.6723, 0.9224, 0.3388], ["H", "1a", 0.6898, 0.6201, 0.5397], ["H", "1a", 0.7275, 1.009, 0.0864], ["H", "1a", 0.8191, 0.8391, 0.0639], ["H", "1a", 0.8742, 0.2708, 0.3367], ["H", "1a", 0.8869, 0.7279, 0.7708], ["H", "1a", 0.942, 0.1516, 0.547], ["H", "1a", 0.9125, 0.89, 0.5166], ["H", "1a", 0.9033, 0.2078, -0.0218], ["H", "1a", 0.9622, 0.0938, 0.811], ["H", "1a", 0.9437, 0.4701, 0.7037], ["H", "1a", 0.9877, 0.9189, 0.3463], ["O", "1a", 0.1594, 0.1387, 0.6085], ["O", "1a", 0.1896, 0.1988, 0.9477], ["O", "1a", 0.7174, 0.4245, 0.1959], ["O", "1a", 0.9024, 0.7016, 0.3455], ["N", "1a", 0.1963, 0.4202, 0.7976], ["N", "1a", 0.4968, 0.1617, 0.481], ["N", "1a", 0.8061, 0.1666, 0.5089]], "relaxed_in": "r²SCAN+rVV10", "starting_structure": "a measured one from the Crystallography Open Database"}, "ground_state": {"method": "r²SCAN+rVV10", "program": "our DFT code", "energy_above_hull_meV_per_atom": 176, "magnetic_order": "none"}, "notes_on_the_results": {"notes": ["What a shell has below the lowest energy that is counted, as in the 2s bands of N, O and F, is left out, so its count can be short. That limit may run through a band here, so the marks and centres of N 2p may depend on it.", "The remaining notes are on the crystal's structure and ground state.", "Its volume ends 6% smaller than in the measured structure from which it began. The calculation leaves out thermal and zero-point expansion."]}, "run_times": {"this_property": ["Our DFT code, r²SCAN+rVV10 single point with density of states (72 atoms, 36 k-points, 288-point k-mesh for the density of states): 5.6 min on 16 vCPUs (Intel Xeon)."]}}